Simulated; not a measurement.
{"formula": "Mn3B7O13Br", "space_group": "F-43c", "property": "dielectric response", "method": {"name": "r²SCAN+U (U = 1.7 eV on Mn) finite displacements for the vibrations and the Born charges, by forces and Berry phases, and HSE06 perturbation theory for the electronic permittivity, at 0 K, in its magnetic order and averaged over that order's domains", "program": "dft", "known_error": "In our tests of this method on magnetic insulators in which HSE06 gave a value, most of them with a U, the electronic permittivity was typically 5% from the measured one (12 crystals, whose mean errors reached 10%), and the static one typically 7% (15, many measured at room temperature, whose mean errors reached 21%)."}, "notes": ["Perturbation theory here doesn't take r²SCAN with spin, so the electronic permittivity is HSE06's, on the same structure.", "The indices and the reflectance, at normal incidence, hold well below the gap and above the vibrations, and the polarisability is by Clausius and Mossotti's relation.", "Tensors have x along a and y in the plane of a and b, and a Born tensor is that of the atom at its site's listed position, with a row for each direction of the field. An element's sites are numbered in the structure's order.", "The listed frequencies are harmonic, at Γ and transverse, with each degenerate set given once, and a negative one is imaginary. Stability away from Γ wasn't calculated.", "The remaining notes are on the crystal's structure and ground state.", "A real form can lie above another if it is made at high pressure or temperature. DFT can also misrank two forms, as r²SCAN puts rutile above anatase, and hcp Co above bcc.", "In our tests on oxides of divalent Mn or Ni, the gap in r²SCAN with a U was mostly too narrow, by up to 1.8 eV.", "r²SCAN+U can choose the wrong magnetic order, or give one to a crystal that really has none."], "values": {"static_permittivity": null, "electronic_permittivity": 3.2, "ionic_permittivity": null, "refractive_index": 1.79, "principal_refractive_indices": [1.788, 1.788, 1.788], "birefringence": 0.0, "reflectance_below_the_gap": 0.08, "electronic_polarisability_Å3_per_formula_unit": 23.3, "static_permittivity_tensor": null, "electronic_permittivity_tensor": [[3.2, 0, 0], [0, 3.2, 0], [0, 0, 3.2]], "born_charges_e": [{"site": "Mn", "mean": 2.48, "tensor": [[2.4, 0, 0], [0, 2.52, -0.01], [0, 0.01, 2.52]]}, {"site": "B1", "mean": 2.51, "tensor": [[2.71, 0, 0], [0, 2.41, 0.11], [0, -0.11, 2.41]]}, {"site": "B2", "mean": 2.55, "tensor": [[2.55, 0.04, 0.09], [0.09, 2.55, 0.04], [0.04, 0.09, 2.55]]}, {"site": "O1", "mean": -2.08}, {"site": "O2", "mean": -1.82, "tensor": [[-1.33, -0.16, 0.44], [-0.09, -1.97, 0.09], [0.51, 0.13, -2.16]]}, {"site": "Br", "mean": -1.26}], "infrared_active_frequencies_cm-1": [-46, 101, 169, 194, 222, 281, 360, 429, 476, 565, 619, 676, 799, 875, 954, 960, 1051, 1083, 1166], "permittivity_that_each_adds": null, "other_optical_frequencies_cm-1": [39, 84, 146, 161, 198, 220, 235, 325, 329, 347, 363, 390, 411, 458, 467, 502, 551, 599, 611, 620, 630, 673, 721, 747, 801, 864, 897, 934, 959, 962, 971, 1063, 1064, 1133, 1138, 1182, 1223, 1236], "highest_polar_longitudinal_frequency_cm-1": 1241}, "structure": {"cell": {"a": 12.272}, "sites": [["Mn", "24c", 0, 0.25, 0.25], ["B", "24d", 0.25, 0, 0], ["B", "32e", 0.0796, 0.0796, 0.0796], ["O", "8a", 0, 0, 0], ["O", "96h", 0.0219, 0.0943, 0.1799], ["Br", "8b", 0.25, 0.25, 0.25]], "relaxed_in": "r²SCAN+U (U = 1.7 eV on Mn)", "starting_structure": "a calculated one from the Materials Project"}, "ground_state": {"method": "r²SCAN+U", "program": "dft", "energy_above_hull_meV_per_atom": 8, "magnetic_order": "antiferromagnetic"}, "notes_on_the_results": {"notes": ["The static permittivity is too unsure to count as a result. A vibration at Γ is imaginary, at 46i cm⁻¹, so in r²SCAN+U the crystal would distort, unless zero-point motion or heat holds it. The ions' response holds only at a minimum. Moving the atoms along the vibration at 46i cm⁻¹ would lower the space group to R3c or Iba2, or further, depending on how its components are combined. From the electrons and the real vibrations alone, the static permittivity would be 9.39. That leaves out a polar vibration that came out imaginary or at zero, so a real crystal's value may be far higher for a field along that vibration's dipole.", "The lowest optical vibration's kinetic energy is 81% Mn and 15% Br, and the highest one's 72% B and 28% O.", "For comparison, the crystal was relaxed again and calculated wholly in PBEsol, with a U of 3.9 eV on Mn. Its volume there is 0.1% larger. Its gap on the k-mesh is then 4.22 eV. That gives a mean electronic permittivity of 3.45 and no firm static one, with the lowest vibration at 57i cm⁻¹. That relaxation, and any run in PBEsol with phonons or Berry phases, count in this record's times, but not in its values.", "The remaining notes are on the crystal's structure and ground state.", "The crystal lies 8 meV per atom above another structure of this formula, one from the Materials Project in space group Pca2_1."]}, "run_times": {"this_property": ["r²SCAN+U finite-difference Γ-point phonons with their ground state (48 atoms, 3×3×3 k-mesh, spin-polarised): 26 min on 16 vCPUs (AMD EPYC).", "r²SCAN+U single point with Berry-phase polarisation, 49 runs (48 atoms, 3×3×3 k-mesh, spin-polarised): 11 to 35 s each on 16 vCPUs (AMD EPYC), summing to 24 min.", "HSE06 single point (48 atoms, 2×2×2 k-mesh, spin-polarised): 46 s on 16 vCPUs (AMD EPYC).", "HSE06 DFPT permittivity and Born charges with their ground state (48 atoms, 2×2×2 k-mesh, further k-points of its own for the field's response, spin-polarised): 13 min on 32 vCPUs (AMD EPYC).", "PBEsol+U single point (48 atoms, 3×3×3 k-mesh, spin-polarised): 11 s on 16 vCPUs (AMD EPYC).", "PBEsol+U relaxation, 2 runs (48 atoms, spin-polarised): 18 s (3×3×3 k-mesh, 6 steps) and 42 s (108 k-points, 2 steps) on 16 vCPUs (AMD EPYC).", "PBEsol+U single point with band energies, 2 runs (48 atoms, 108 k-points, spin-polarised): 56 s (bands at 25 k-points) and 67 s (bands at 43 k-points) on 16 vCPUs (AMD EPYC).", "PBEsol+U DFPT Γ-point phonons, permittivity and Born charges with their ground state (48 atoms, 3×3×3 k-mesh, further k-points of its own for the field's response, spin-polarised): 6.9 min on 16 vCPUs (AMD EPYC).", "Together these used 23 vCPU-hours."]}}